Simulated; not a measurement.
{"formula": "W2CrB2", "space_group": "P4/mbm", "property": "Bader charges", "method": {"name": "r²SCAN, with Bader's analysis of the density", "program": "our DFT code", "known_error": "In our tests on over 100 crystals, our DFT code's and VASP's mean charges of an element differed by 0.01 e in the median, and by about 0.3 e at most, in perchlorates, where our DFT code's match a calculation with all the electrons."}, "notes": ["A Bader charge is not an oxidation state: in a salt it's usually smaller, and in an alloy it also counts how the atoms share the space.", "Our own script averages the atoms' charges, and gives any maximum of the density on a bond between two like atoms of a non-metal or metalloid to those atoms.", "Electrons between the atoms, as in an electride, count as an atom's unless the density has a maximum there.", "The values leave out spin–orbit coupling.", "The remaining notes are on the crystal's structure and ground state.", "r²SCAN can give a metal moments that are too large, or that the real one lacks, and can choose the wrong order."], "structure": {"cell": {"a": 5.812, "c": 3.123}, "sites": [["W", "4g", 0.1768, 0.6768, 0], ["Cr", "2b", 0, 0, 0.5], ["B", "4h", 0.3848, 0.8848, 0.5]], "relaxed_in": "r²SCAN", "starting_structure": "a calculated one, made by putting other elements into a structure from the Materials Project or the Crystallography Open Database and relaxing it with the learned potential PET-OMat"}, "values": {"mean_charges_e": {"W": 0.75, "Cr": 0.6, "B": -1.05}, "mean_basin_volumes_Å3": {"W": 13.0, "Cr": 9.4, "B": 8.7}}, "ground_state": {"method": "r²SCAN", "program": "our DFT code", "energy_above_hull_meV_per_atom": 0, "magnetic_order": "antiferromagnetic"}, "run_times": {"this_property": ["Our DFT code, r²SCAN single point with Bader charges (40 atoms, 216 k-points, spin-polarised): 1.9 min on 16 vCPUs (AMD EPYC)."]}}